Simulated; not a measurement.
{"series": "CCCHCHCO* → CHCHCC* + CO*, on the clean faces of conductors", "what_changes": "the face", "about": "These values are gathered from the members' own records, and the series may have further members that aren't given here. A pair of members is compared in the methods that have both. The methods disagree on it if two put it in opposite orders, each by more than any stated margin, and it's otherwise too close to tell if one is within that margin. Signs are counted likewise. A percentage is null where the mean size is within the margin. Agreement between methods doesn't show that they're right.", "quantities": [{"quantity": "the reaction's energy, in eV", "methods_and_checks": ["Plane-wave PAW DFT. rev-vdW-DF2 made the structures and vibrations, from starts that learned potentials proposed, and r²SCAN+rVV10, optB88-vdW and RPBE are single points on those structures. optB88-vdW is close kin to rev-vdW-DF2, so their agreement shows little, and RPBE has no dispersion, so it binds large fragments too weakly. A star marks what is adsorbed. Each fragment is alone in its cell on a clean face, where a film that grows is crowded and rough. Energies are electronic, with no zero-point energy unless they say so. Against 9 binding energies of H, O and small molecules on Ru, Rh and Ir, derived from measurements, the mean absolute error was 0.33 eV (29% of the mean size) in rev-vdW-DF2, 0.49 (43%) in r²SCAN+rVV10, 0.33 (29%) in optB88-vdW and 0.29 (25%) in RPBE. In rev-vdW-DF2, all of them were too strong. RPBE's error is mostly that of NH₃ and two alkanes, which it binds too weakly or not at all. In rev-vdW-DF2, 7 differences between them of over 0.2 eV (0.61 on average) were 25% off, and 100% had the right sign. So rev-vdW-DF2 missed our pass mark (0.2 eV and 25%, with differences under 50% off and 85% right in sign). Trends between faces are barely tested. No measured case had a halogen, a precursor or a large ligand, or was on Mo or a compound."], "members": [{"member": "Ir(100)", "rev-vdW-DF2": -0.86, "r²SCAN+rVV10": -1.01, "optB88-vdW": -0.87, "RPBE": -0.96}, {"member": "Rh(100)", "rev-vdW-DF2": -0.46, "r²SCAN+rVV10": -0.45, "optB88-vdW": -0.5, "RPBE": -0.72}], "agreement": {"margin": 0.05, "all methods but RPBE": {"on_each_member's_sign": {"agree": 2, "disagree": 0}, "on_each_pair's_order": {"agree": 1, "disagree": 0}}, "all methods": {"on_each_member's_sign": {"agree": 2, "disagree": 0}, "on_each_pair's_order": {"agree": 1, "disagree": 0}}, "r²SCAN+rVV10 against rev-vdW-DF2": {"on_each_member's_sign": {"agree": 2, "disagree": 0}, "on_each_pair's_order": {"agree": 1, "disagree": 0}, "mean_difference": -0.07, "mean_absolute_difference_as_percent_of_the_mean_size": 12.1, "mean_absolute_difference_in_changes_between_members_as_percent_of_their_mean_size": 40.0}, "optB88-vdW against rev-vdW-DF2": {"on_each_member's_sign": {"agree": 2, "disagree": 0}, "on_each_pair's_order": {"agree": 1, "disagree": 0}, "mean_difference": -0.025, "mean_absolute_difference_as_percent_of_the_mean_size": 3.8, "mean_absolute_difference_in_changes_between_members_as_percent_of_their_mean_size": 7.5}, "RPBE against rev-vdW-DF2": {"on_each_member's_sign": {"agree": 2, "disagree": 0}, "on_each_pair's_order": {"agree": 1, "disagree": 0}, "mean_difference": -0.18, "mean_absolute_difference_as_percent_of_the_mean_size": 27.3, "mean_absolute_difference_in_changes_between_members_as_percent_of_their_mean_size": 40.0}}}, {"quantity": "the barrier, as the rise from the reactants to the highest of them, the top and the products, in eV", "methods_and_checks": ["Plane-wave PAW DFT. rev-vdW-DF2 made the structures and vibrations, from starts that learned potentials proposed, and r²SCAN+rVV10, optB88-vdW and RPBE are single points on those structures. optB88-vdW is close kin to rev-vdW-DF2, so their agreement shows little, and RPBE has no dispersion, so it binds large fragments too weakly. A star marks what is adsorbed. Each fragment is alone in its cell on a clean face, where a film that grows is crowded and rough. Energies are electronic, with no zero-point energy unless they say so. Against 15 barriers of small molecules on Ru, Rh, Ir and NiAl, derived from measurements (three are those of functionals that match molecular beams, one of them RPBE), the mean absolute error was 0.41 eV (46% of the mean size) in rev-vdW-DF2, 0.50 (55%) in r²SCAN+rVV10, 0.35 (39%) in optB88-vdW and 0.16 (18%) in RPBE. On average rev-vdW-DF2 put the 7 from the gas 0.56 eV (77%) too low, the 5 splittings on the surface 0.29 eV (31%) too low and the 3 recombinations 0.28 eV (22%) too high. In rev-vdW-DF2, 29 differences between them of over 0.2 eV (0.87 on average) were 58% off, and 86% had the right sign. So rev-vdW-DF2 missed our pass mark (0.2 eV and 25%, with differences under 50% off and 85% right in sign). RPBE met it. Trends between faces are barely tested. No measured case had a halogen, a precursor or a large ligand, or was on Mo or a silicide."], "members": [{"member": "Ir(100)", "rev-vdW-DF2": 0.36, "r²SCAN+rVV10": 0.3, "optB88-vdW": 0.39, "RPBE": 0.35}, {"member": "Rh(100)", "rev-vdW-DF2": 0.58, "r²SCAN+rVV10": 0.66, "optB88-vdW": 0.56, "RPBE": 0.33}], "agreement": {"margin": 0.05, "all methods but RPBE": {"on_each_member's_sign": {"agree": 2, "disagree": 0}, "on_each_pair's_order": {"agree": 1, "disagree": 0}}, "all methods": {"on_each_member's_sign": {"agree": 2, "disagree": 0}, "on_each_pair's_order": {"agree": 0, "disagree": 0, "too_close_to_tell": 1}}, "r²SCAN+rVV10 against rev-vdW-DF2": {"on_each_member's_sign": {"agree": 2, "disagree": 0}, "on_each_pair's_order": {"agree": 1, "disagree": 0}, "mean_difference": 0.01, "mean_absolute_difference_as_percent_of_the_mean_size": 14.9, "mean_absolute_difference_in_changes_between_members_as_percent_of_their_mean_size": 63.6}, "optB88-vdW against rev-vdW-DF2": {"on_each_member's_sign": {"agree": 2, "disagree": 0}, "on_each_pair's_order": {"agree": 1, "disagree": 0}, "mean_difference": 0.005, "mean_absolute_difference_as_percent_of_the_mean_size": 5.3, "mean_absolute_difference_in_changes_between_members_as_percent_of_their_mean_size": 22.7}, "RPBE against rev-vdW-DF2": {"on_each_member's_sign": {"agree": 2, "disagree": 0}, "on_each_pair's_order": {"agree": 0, "disagree": 0, "too_close_to_tell": 1}, "mean_difference": -0.13, "mean_absolute_difference_as_percent_of_the_mean_size": 27.7, "mean_absolute_difference_in_changes_between_members_as_percent_of_their_mean_size": 109.1}}}]}